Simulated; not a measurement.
{"formula": "LiZnPO4", "space_group": "Cc", "property": "the electronic and static permittivities, Born charges and optical vibrations at Γ", "method": {"name": "the dielectric response, starting from the crystal as relaxed in r²SCAN0", "program": "our DFT code", "in_general": "Perturbation theory gives the electronic permittivity and, except in most magnets, the Born charges. Where it can't take the ground state's functional, another stands in. Harmonic vibrations give the ions' part. Against measurements, r²SCAN's electronic permittivity was typically 5% off (HSE06's 2%), at worst 31% high or 66% low, and the top frequency 3%. Across 120 crystals, r²SCAN's static permittivity was typically 4% off below 20, and 21% above. Our DFT code gives the electrons' response and force constants. A repeat uses VASP. Our own scripts take slopes where runs give only forces or Berry phases, impose symmetry and sum rules, find the modes, and apply Gonze and Lee's formulas."}, "structure": {"cell": {"a": 17.166, "b": 9.692, "c": 17.017, "beta": 111.01}, "sites": [["Li", "4a", 0, 0.0326, 0], ["Li", "4a", 0.0274, 0.4377, 0.4981], ["Li", "4a", 0.0351, 0.3203, 0.7475], ["Li", "4a", 0.0669, 0.2115, 0.2493], ["Li", "4a", 0.2461, 0.2855, 0.9982], ["Li", "4a", 0.281, 0.1917, 0.4985], ["Li", "4a", 0.2856, 0.0709, 0.7483], ["Li", "4a", 0.3162, 0.4608, 0.2492], ["Zn", "4a", 0.1212, 0.213, 0.6232], ["Zn", "4a", 0.1539, 0.3181, 0.1237], ["Zn", "4a", 0.1611, 0.4365, 0.3729], ["Zn", "4a", 0.1873, 0.0338, 0.8725], ["Zn", "4a", 0.3717, 0.0363, 0.1228], ["Zn", "4a", 0.4032, 0.4293, 0.6238], ["Zn", "4a", 0.4088, 0.3109, 0.8728], ["Zn", "4a", 0.4402, 0.2145, 0.3732], ["P", "4a", 0.1894, 0.032, 0.0607], ["P", "4a", 0.2171, 0.4371, 0.562], ["P", "4a", 0.2198, 0.3119, 0.8099], ["P", "4a", 0.2505, 0.2162, 0.3115], ["P", "4a", 0.4371, 0.2831, 0.0603], ["P", "4a", 0.4688, 0.1876, 0.5624], ["P", "4a", 0.4717, 0.0624, 0.8097], ["P", "4a", 0.4986, 0.4677, 0.3115], ["O", "4a", 0.0112, 0.188, 0.824], ["O", "4a", 0.0151, 0.2504, 0.6372], ["O", "4a", 0.0444, 0.4058, 0.0773], ["O", "4a", 0.0505, 0.3519, 0.3251], ["O", "4a", 0.0762, 0.029, 0.3007], ["O", "4a", 0.1126, 0.0322, 0.5715], ["O", "4a", 0.1392, 0.3501, 0.5485], ["O", "4a", 0.1461, 0.4099, 0.7936], ["O", "4a", 0.1725, 0.2508, 0.2351], ["O", "4a", 0.1751, 0.1873, 0.047], ["O", "4a", 0.2011, 0.4744, 0.9831], ["O", "4a", 0.2072, 0.0301, 0.4862], ["O", "4a", 0.2042, 0.215, 0.7348], ["O", "4a", 0.23, 0.2212, 0.8868], ["O", "4a", 0.2347, 0.4657, 0.1373], ["O", "4a", 0.237, 0.2796, 0.3883], ["O", "4a", 0.2609, 0.0603, 0.3245], ["O", "4a", 0.2665, 0.0025, 0.1394], ["O", "4a", 0.293, 0.3441, 0.5771], ["O", "4a", 0.2991, 0.3967, 0.8257], ["O", "4a", 0.3282, 0.2749, 0.2999], ["O", "4a", 0.3607, 0.2195, 0.0721], ["O", "4a", 0.3906, 0.1005, 0.5476], ["O", "4a", 0.3972, 0.1588, 0.7938], ["O", "4a", 0.421, 0.4997, 0.7343], ["O", "4a", 0.4251, 0.439, 0.0481], ["O", "4a", 0.4513, 0.2237, 0.9831], ["O", "4a", 0.4553, 0.0347, 0.2346], ["O", "4a", 0.4555, 0.2799, 0.4857], ["O", "4a", 0.4842, 0.0273, 0.3876], ["O", "4a", 0.4827, 0.4702, 0.8872], ["O", "4a", 0.4848, 0.2825, 0.6386]], "relaxed_in": "r²SCAN0", "starting_structure": "a measured one from the Crystallography Open Database"}, "values": {"electronic_permittivity": null, "static_permittivity": null, "refractive_index": null, "birefringence": null, "lowest_optical_vibration_at_Γ_in_cm⁻¹": null, "highest_vibration_at_Γ_without_the_longitudinal_shift_in_cm⁻¹": null, "highest_vibration_at_Γ_with_the_longitudinal_shift_in_cm⁻¹": null}, "notes_on_the_results": {"notes": ["Permittivity: no result. This cell's response would need more memory than we allow."]}, "run_times": {"this_calculation": ["Our DFT code, r²SCAN0 DFPT Γ-point phonons with their ground state, out of memory (112 atoms, 3 k-points): 4.8 min on 32 vCPUs (AMD EPYC)."]}}